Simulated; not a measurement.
{"formula": "HfTiFe2", "space_group": "Fm-3m", "property": "plasma frequency and Fermi velocity", "method": {"name": "r²SCAN", "program": "The DFT code and BoltzTraP2 26.3.1", "known_error": "In our tests on 28 metals, its plasma frequencies missed the measured ones by 13% in the median and were mostly too high, most of all in the magnets Fe and FeSn, at 1.7 and 2.6 times the measured."}, "notes": ["BoltzTraP2 interpolated the bands from 14190 irreducible k-points. The sums over the Fermi surface are at 300 K, without spin–orbit coupling. The plasma frequency is Drude's, unscreened. All electrons are taken to have one mean free path λ, which isn't calculated. Correlations that make electrons heavier are left out.", "The remaining notes are on the crystal's structure and ground state.", "r²SCAN puts the magnetic metals Cr, Fe and Co too low in energy beside many of their compounds, so one that has been made can seem unstable, most of all where that element is among its competing phases."], "values": {"plasma_frequency_eV": 2.72, "rms_fermi_velocity_1e5_m_per_s": 5.01, "resistivity_times_mean_free_path_1e-16_ohm_m2": 35.0}, "structure": {"cell": {"a": 6.071}, "sites": [["Hf", "4a", 0, 0, 0], ["Ti", "4b", 0.5, 0.5, 0.5], ["Fe", "8c", 0.25, 0.25, 0.25]], "relaxed_in": "r²SCAN", "starting_structure": "a calculated one from the Alexandria database"}, "ground_state": {"method": "r²SCAN", "program": "dft", "energy_above_hull_meV_per_atom": 72, "magnetic_order": "none"}, "notes_on_the_results": {"notes": ["On their own k-mesh, these sums have 0.16 states per eV and atom at the Fermi level."]}, "run_times": {"this_property": ["r²SCAN single point with band energies, 10 runs (4 atoms, 9×9×9 k-mesh): from 5 s (bands at 56 k-points) to 14 s (bands at 320 k-points) on 4 vCPUs (AMD EPYC), summing to 1.8 min.", "r²SCAN single point with band energies, 10 runs (4 atoms, 9×9×9 k-mesh): from 7 s (bands at 1,739 k-points) to 14 s (bands at 2,365 k-points) on 16 vCPUs (AMD EPYC), summing to 1.8 min.", "BoltzTraP2, band interpolation and Boltzmann transport, 5 runs (4 atoms, 4 bands): from 6 s (56 irreducible k-points) to 55 s (1,903 irreducible k-points) on 4 vCPUs (AMD EPYC), summing to 89 s.", "BoltzTraP2, band interpolation and Boltzmann transport, 2 runs (4 atoms, 4 bands): 5.7 min (5,216 irreducible k-points) and 50 min (14,190 irreducible k-points) on 32 vCPUs (AMD EPYC).", "Together these used 30 vCPU-hours."]}}